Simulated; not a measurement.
{"material": "Ir(001) on B-ended TiB₂(0001) (aluminium diboride structure)", "family": "metal films on borides", "design": {"metal": "Ir(001)", "substrate": "TiB2(0001):B"}, "interface": "Ir(001) on B-ended TiB₂(0001) (aluminium diboride structure)", "metal_structure": "fcc", "model": "A clean film on a clean face, at 0 K. It is strained to a common cell with at least six of its atoms to a layer, and never to a smaller one or a multiple of that, even where the two lattices match, so it usually meets the face at many different sites. The work of adhesion is the work to part them, or twice the metal's surface energy if that is less. The contact angle follows from it by the Young–Dupré equation.", "method": "r²SCAN+rVV10 with PAW at 450 eV, in the DFT code. The learned potential PET-MAD searched for the face's reconstruction and the film's placing, and DFT relaxed the lowest that it found, with the ceramic's lower half held and the film's outer layers rigid. There is no dipole correction. Each material's crystal and surface energy, and an insulator's band edges, were calculated once beforehand, and aren't among this design's timed runs.", "check_against_measurements": {"summary": "The work of adhesion was compared with published wetting, mostly read at second hand (Samsonov 1973, Passerone 2006 and 2007, and others). Nearly all is of liquid drops, whose works were divided by 0.78, the median ratio of the liquids' measured tensions to the calculated surface energies. On 18 pairs, changes were 1.21 J/m² off, against 1.36 for predicting none. All 18 were calculated to wet fully, though 13 were measured at over 90°, perhaps on oxidised faces. Each value is then twice the metal's surface energy, whatever the substrate. With one disputed pair, Cu on TiB₂, the method is no better than predicting no change. The height is unchecked. Those pairs are all on TiB₂, ZrB₂ and HfB₂, so the other borides are unchecked, as are films of Sb, Bi and compounds.", "properties": {"work of adhesion": {"bar": "missed, with an error in a change of 1.21 J/m² where at most 0.45 was allowed, and 55% of signs right where 80% were needed", "least_change_taken_as_resolved": "1.3 J/m²"}}}, "work_of_adhesion_J_per_m2": 5.58, "work_to_part_J_per_m2": 5.58, "work_to_part_before_sides_relax_J_per_m2": 5.81, "work_to_part_by_PET_MAD_J_per_m2": 4.34, "given_back_as_sides_relax_J_per_m2": {"film": 0.05, "ceramic": 0.18}, "contact_angle_degrees": 55, "metal_surface_energy_J_per_m2": 3.55, "ceramic_surface_energy_mean_of_both_faces_J_per_m2": 4.68, "first_layer_above_highest_ceramic_atom_angstrom": 1.92, "first_layer_to_nearest_ceramic_atom": {"Ir–Ti": {"least_angstrom": 3.78, "mean_angstrom": 3.84, "film_atoms": 10, "film_atoms_near_the_least": 10, "near_means_within_angstrom": 0.35}, "Ir–B": {"least_angstrom": 2.12, "mean_angstrom": 2.16, "film_atoms": 10, "film_atoms_near_the_least": 10, "near_means_within_angstrom": 0.35}}, "in_the_top_angstrom_of_a_cell_of_the_bare_face": "2 B", "area_angstrom2": 71.2, "film_principal_strains": [0.0033, -0.0345], "angle_as_laid_between_film_shortest_in_plane_bond_and_face_shortest_repeat_degrees": 0.0, "k_mesh": [5, 2, 1], "structure_relaxed_by_PET_MAD": {"cell_angstrom": [[0.0, 5.235, 0.0], [-13.601, 2.618, 0.0], [0.0, 0.0, 26.789]], "elements": ["Ti", "Ti", "Ti", "Ti", "Ti", "Ti", "Ti", "Ti", "Ti", "B", "B", "B", "B", "B", "B", "B", "B", "B", "B", "B", "B", "B", "B", "B", "B", "B", "B", "Ti", "Ti", "Ti", "Ti", "Ti", "Ti", "Ti", "Ti", "Ti", "B", "B", "B", "B", "B", "B", "B", "B", "B", "B", "B", "B", "B", "B", "B", "B", "B", "B", "Ti", "Ti", "Ti", "Ti", "Ti", "Ti", "Ti", "Ti", "Ti", "B", "B", "B", "B", "B", "B", "B", "B", "B", "B", "B", "B", "B", "B", "B", "B", "B", "B", "Ir", "Ir", "Ir", "Ir", "Ir", "Ir", "Ir", "Ir", "Ir", "Ir", "Ir", "Ir", "Ir", "Ir", "Ir", "Ir", "Ir", "Ir", "Ir", "Ir", "Ir", "Ir", "Ir", "Ir", "Ir", "Ir", "Ir", "Ir", "Ir", "Ir", "Ir", "Ir", "Ir", "Ir", "Ir", "Ir", "Ir", "Ir", "Ir", "Ir"], "positions_angstrom": [[-10.579, 2.618, 5.5], [-12.09, 5.235, 5.5], [-7.556, 2.618, 5.5], [-9.067, 5.235, 5.5], [-4.534, 2.618, 5.5], [-6.045, 5.235, 5.5], [-13.601, 2.618, 5.5], [-1.511, 2.618, 5.5], [-3.022, 5.235, 5.5], [-10.579, 4.363, 7.03], [-12.09, 6.98, 7.03], [-7.556, 4.363, 7.03], [-9.068, 1.745, 7.03], [-4.534, 4.363, 7.03], [-6.045, 1.745, 7.03], [0.0, 1.745, 7.03], [-1.511, 4.363, 7.03], [-3.022, 1.745, 7.03], [-9.068, 3.49, 7.03], [-10.579, 6.108, 7.03], [-6.045, 3.49, 7.03], [-7.556, 6.108, 7.03], [-3.022, 3.49, 7.03], [-4.534, 0.873, 7.03], [-12.09, 3.49, 7.03], [0.0, 3.49, 7.03], [-1.511, 0.873, 7.03], [-10.579, 2.618, 8.648], [-12.09, 5.235, 8.648], [-7.556, 2.618, 8.648], [-9.068, 5.235, 8.648], [-4.534, 2.618, 8.648], [-6.045, 5.235, 8.648], [0.0, 0.0, 8.648], [-1.511, 2.618, 8.648], [-3.022, 5.235, 8.648], [-10.58, 4.363, 10.264], [-12.09, 6.978, 10.258], [-7.554, 4.361, 10.26], [-9.066, 1.745, 10.262], [-4.532, 4.36, 10.255], [-6.042, 1.746, 10.266], [-0.0, 1.747, 10.267], [-1.51, 4.36, 10.254], [-3.021, 1.747, 10.267], [-9.066, 3.491, 10.26], [-10.58, 6.108, 10.263], [-6.042, 3.489, 10.264], [-7.555, 6.11, 10.258], [-3.021, 3.488, 10.266], [-4.532, 0.876, 10.254], [-12.09, 3.493, 10.256], [-0.0, 3.489, 10.266], [-1.511, 0.876, 10.253], [-10.59, 2.619, 11.871], [-12.083, 5.236, 11.891], [-7.562, 2.619, 11.884], [-9.054, 5.236, 11.877], [-4.533, 2.618, 11.892], [-6.03, 5.236, 11.865], [-0.007, 0.001, 11.862], [-1.508, 2.618, 11.892], [-3.017, 5.237, 11.858], [-10.586, 4.35, 13.479], [-12.102, 6.987, 13.404], [-7.544, 4.364, 13.424], [-9.065, 1.739, 13.447], [-4.52, 4.375, 13.388], [-6.025, 1.728, 13.51], [-0.015, 1.723, 13.544], [-1.515, 4.378, 13.373], [-3.012, 1.722, 13.553], [-9.067, 3.492, 13.449], [-10.584, 6.116, 13.48], [-6.027, 3.504, 13.512], [-7.542, 6.103, 13.425], [-3.014, 3.509, 13.555], [-4.518, 0.857, 13.39], [-12.103, 3.479, 13.407], [-0.016, 3.508, 13.546], [-1.514, 0.853, 13.377], [-1.573, 1.32, 15.458], [-1.574, 3.933, 15.457], [-4.316, 3.936, 15.478], [-7.036, 3.936, 15.509], [-9.736, 3.935, 15.516], [-12.442, 3.935, 15.497], [-4.315, 1.318, 15.478], [-7.036, 1.317, 15.508], [-9.737, 6.554, 15.515], [-12.443, 6.554, 15.497], [-0.22, 0.01, 17.417], [-0.238, 2.628, 17.427], [-2.939, 2.628, 17.422], [-5.646, 2.628, 17.435], [-8.366, 2.628, 17.443], [-11.093, 2.628, 17.438], [-2.945, 5.246, 17.41], [-5.673, 5.246, 17.428], [-8.401, 5.246, 17.442], [-11.125, 5.246, 17.44], [-1.584, 1.321, 19.372], [-1.584, 3.939, 19.372], [-4.304, 3.939, 19.372], [-7.024, 3.939, 19.372], [-9.744, 3.939, 19.372], [-12.465, 3.939, 19.372], [-4.304, 1.321, 19.372], [-7.024, 1.321, 19.372], [-9.744, 6.556, 19.372], [-12.465, 6.556, 19.372], [-0.223, 0.012, 21.289], [-0.223, 2.63, 21.289], [-2.944, 2.63, 21.289], [-5.664, 2.63, 21.289], [-8.384, 2.63, 21.289], [-11.104, 2.63, 21.289], [-2.944, 5.248, 21.289], [-5.664, 5.248, 21.289], [-8.384, 5.248, 21.289], [-11.104, 5.248, 21.289]]}, "structure_relaxed_by_DFT": {"cell_angstrom": [[0.0, 5.235, 0.0], [-13.601, 2.618, 0.0], [0.0, 0.0, 26.789]], "elements": ["Ti", "Ti", "Ti", "Ti", "Ti", "Ti", "Ti", "Ti", "Ti", "B", "B", "B", "B", "B", "B", "B", "B", "B", "B", "B", "B", "B", "B", "B", "B", "B", "B", "Ti", "Ti", "Ti", "Ti", "Ti", "Ti", "Ti", "Ti", "Ti", "B", "B", "B", "B", "B", "B", "B", "B", "B", "B", "B", "B", "B", "B", "B", "B", "B", "B", "Ti", "Ti", "Ti", "Ti", "Ti", "Ti", "Ti", "Ti", "Ti", "B", "B", "B", "B", "B", "B", "B", "B", "B", "B", "B", "B", "B", "B", "B", "B", "B", "B", "Ir", "Ir", "Ir", "Ir", "Ir", "Ir", "Ir", "Ir", "Ir", "Ir", "Ir", "Ir", "Ir", "Ir", "Ir", "Ir", "Ir", "Ir", "Ir", "Ir", "Ir", "Ir", "Ir", "Ir", "Ir", "Ir", "Ir", "Ir", "Ir", "Ir", "Ir", "Ir", "Ir", "Ir", "Ir", "Ir", "Ir", "Ir", "Ir", "Ir"], "positions_angstrom": [[-10.579, 2.618, 5.5], [-12.09, 5.235, 5.5], [-7.556, 2.618, 5.5], [-9.067, 5.235, 5.5], [-4.534, 2.618, 5.5], [-6.045, 5.235, 5.5], [-13.601, 2.618, 5.5], [-1.511, 2.618, 5.5], [-3.022, 5.235, 5.5], [-10.579, 4.363, 7.03], [-12.09, 6.98, 7.03], [-7.556, 4.363, 7.03], [-9.068, 1.745, 7.03], [-4.534, 4.363, 7.03], [-6.045, 1.745, 7.03], [0.0, 1.745, 7.03], [-1.511, 4.363, 7.03], [-3.022, 1.745, 7.03], [-9.068, 3.49, 7.03], [-10.579, 6.108, 7.03], [-6.045, 3.49, 7.03], [-7.556, 6.108, 7.03], [-3.022, 3.49, 7.03], [-4.534, 0.873, 7.03], [-12.09, 3.49, 7.03], [0.0, 3.49, 7.03], [-1.511, 0.873, 7.03], [-10.579, 2.618, 8.648], [-12.09, 5.235, 8.648], [-7.556, 2.618, 8.648], [-9.068, 5.235, 8.648], [-4.534, 2.618, 8.648], [-6.045, 5.235, 8.648], [0.0, 0.0, 8.648], [-1.511, 2.618, 8.648], [-3.022, 5.235, 8.648], [-10.58, 4.363, 10.258], [-12.091, 6.979, 10.25], [-7.556, 4.362, 10.254], [-9.067, 1.745, 10.257], [-4.533, 4.362, 10.246], [-6.044, 1.746, 10.258], [-0.001, 1.747, 10.256], [-1.511, 4.362, 10.244], [-3.022, 1.747, 10.254], [-9.067, 3.492, 10.257], [-10.58, 6.108, 10.259], [-6.044, 3.49, 10.258], [-7.556, 6.11, 10.254], [-3.022, 3.489, 10.254], [-4.533, 0.874, 10.246], [-12.091, 3.492, 10.25], [-0.001, 3.489, 10.256], [-1.511, 0.874, 10.244], [-10.589, 2.619, 11.853], [-12.095, 5.236, 11.876], [-7.556, 2.619, 11.871], [-9.061, 5.236, 11.862], [-4.528, 2.619, 11.875], [-6.035, 5.237, 11.846], [-0.007, 0.001, 11.839], [-1.513, 2.619, 11.873], [-3.02, 5.236, 11.833], [-10.59, 4.35, 13.463], [-12.113, 6.989, 13.381], [-7.539, 4.365, 13.404], [-9.072, 1.74, 13.429], [-4.513, 4.379, 13.361], [-6.02, 1.726, 13.502], [-0.023, 1.722, 13.525], [-1.518, 4.381, 13.351], [-3.013, 1.722, 13.533], [-9.073, 3.497, 13.43], [-10.589, 6.122, 13.463], [-6.021, 3.513, 13.502], [-7.538, 6.107, 13.406], [-3.013, 3.517, 13.533], [-4.513, 0.859, 13.362], [-12.113, 3.482, 13.383], [-0.022, 3.516, 13.523], [-1.519, 0.855, 13.351], [-1.576, 1.316, 15.423], [-1.58, 3.933, 15.425], [-4.334, 3.934, 15.438], [-7.052, 3.936, 15.479], [-9.739, 3.933, 15.484], [-12.439, 3.931, 15.461], [-4.331, 1.315, 15.436], [-7.05, 1.315, 15.478], [-9.739, 6.552, 15.483], [-12.442, 6.553, 15.461], [-0.233, 0.007, 17.365], [-0.233, 2.625, 17.376], [-2.944, 2.625, 17.369], [-5.658, 2.625, 17.384], [-8.383, 2.625, 17.395], [-11.114, 2.625, 17.387], [-2.942, 5.243, 17.353], [-5.655, 5.243, 17.377], [-8.384, 5.243, 17.394], [-11.114, 5.242, 17.391], [-1.585, 1.316, 19.326], [-1.585, 3.934, 19.326], [-4.306, 3.934, 19.326], [-7.026, 3.934, 19.326], [-9.746, 3.934, 19.326], [-12.466, 3.934, 19.326], [-4.306, 1.316, 19.326], [-7.026, 1.316, 19.326], [-9.746, 6.552, 19.326], [-12.466, 6.552, 19.326], [-0.225, 0.008, 21.243], [-0.225, 2.625, 21.243], [-2.945, 2.625, 21.243], [-5.666, 2.625, 21.243], [-8.386, 2.625, 21.243], [-11.106, 2.625, 21.243], [-2.945, 5.243, 21.243], [-5.666, 5.243, 21.243], [-8.386, 5.243, 21.243], [-11.106, 5.243, 21.243]]}, "run_times": ["search of a film's placings with PET-MAD (121 atoms): 68 s on 16 vCPUs (AMD EPYC).", "r²SCAN+rVV10 relaxation of a slab, 5 runs (40 to 121 atoms): 37 to 199 s each on 16 vCPUs (AMD EPYC, Intel Xeon)."]}